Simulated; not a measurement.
{"property": "capture of carriers at a defect's level", "host": "monoclinic HfO₂", "formula": "HfO2", "space_group": "P2_1/c", "defect": "S on a site of O next to an interstitial O", "symbol": "S_O–O_i", "level": "(+2/+1)", "lies_on": "site 2 of O's 2 kinds (3 Hf at a mean 2.08 Å in the crystal)", "series": ["Capture at the levels of S_O–O_i in monoclinic HfO₂", "Capture at the (+2/+1) level of S_O in monoclinic HfO₂, alone and with a neighbouring defect", "Capture at the (+2/+1) level of O_i in monoclinic HfO₂, alone and with a neighbouring defect"], "method": "Every value is calculated by DFT, and not measured, in our plane-wave PAW DFT code. Each is under its method's name: the screened hybrid HSE06; DD-r²SCAN, which is r²SCAN with a share of 1/ε∞ = 0.22 of unscreened exact exchange; the middle-range hybrid HISS; or plain r²SCAN, whose gap is too narrow. The cell has 144 sites, on r²SCAN's lattice, with one mean-value k-point and smooth cutoffs centred on 510 eV (HSE06 and HISS) and 540 eV (DD-r²SCAN and r²SCAN). Each charge's start came from a search of many sites, shapes and spins in r²SCAN and HSE06, on an earlier build. HSE06 relaxed those starts. To find two states that a downhill path joins, one charge's structure is then given the other charge and relaxed. Each method relaxed both states at those spins, and followed each along the line through the minima, with closed shells kept unpolarised. Lower electronic states were searched for at both minima's structures, and not at the other points. The points take a looser SCF tolerance than the default, which moved a test's energy by under 0.2 meV. Where the carrier leaves its orbital on the defect, the difference of the two curves is extended as a straight line. Levels have Kumagai and Oba's correction (Phys. Rev. B 89, 195205), and count from that method's own band edges. The ions beyond the cell are added, as a second vibration that a point charge displaces, to the relaxation energies, Huang–Rhys factors, light, barriers and cross-sections. Cross-sections follow Alkauskas, Yan and Van de Walle (Phys. Rev. B 90, 075202), on each method's anharmonic curves. All take HSE06's electron–phonon coupling with the bands within 26 meV of the edge, uncorrected for the cell's charge, and a point charge's Sommerfeld factor at HSE06's harmonic mean mass. That analysis is by our own code. There is no spin–orbit coupling, dispersion term, vibrational entropy or narrowing of the gap by vibrations.", "lab_check": {"result": "This kind missed most of the marks that were set before it was compared with measurements. Only its levels passed. The figures are HSE06's, mostly for Si, Ge and GaN, and no gate oxide or silicon nitride was checked.", "levels": "Passed in HSE06 and DD-r²SCAN, and missed in the other two. 55 of 57 were found, and missed by 0.13 eV on average (10% of the gap), and by up to 0.67. DD-r²SCAN's missed by 0.13, HISS's by 0.18 and r²SCAN's by 0.28. Differences within a host missed by 0.14 eV, which is 90% of their mean size, though those over 0.2 eV had the right sign in 93% of pairs. The only three in oxides (Ga₂O₃ and ZnO) were all about 0.4 eV too shallow (34 to 71% of their depth). HSE06's gaps of GaN and AlN are 8% too narrow, and the other hybrids' 5 to 16% too wide. Oxides' gaps may be further off.", "relaxation_energies": "Missed. 20 were too large by 0.17 eV on average (53% of the measured mean), as an offset and not a factor, and the other hybrids' were larger still. In GaN about 0.07 eV of that comes from how the measured ones are defined. Changes within a host were good to 28%, and those over 0.1 eV had the right sign in 96% of pairs. Ten phonon energies were 37% too low, largely as they leave out the ions beyond the cell.", "light": "Missed. All 16 energies were too low, by 0.45 eV on average (17%; DD-r²SCAN's missed by 12% and HISS's by 11%) and by up to 1.3 in ZnO, though changes over 0.2 eV within a host all had the right sign. Ten widths in GaN were within 11% on average, but their order was unreliable.", "cross_sections": "Missed badly. 30 of 44 got a value. The 16 that release under three times their relaxation energy were off by a median factor of 10, and by up to 10⁵. The other 14 were off by a median factor of about 6,000, and by up to 10¹⁰ or more, nearly all too low, as were all 7 at attractive centres.", "barriers": "Missed. The cross-sections' own had a value for only 11, which missed by 0.02 eV on average, or as much as their size. Of the 16 classical barriers on the curves, 8 were under 0.1 eV, and the rest were 0.12 to 2.3 eV. So a high barrier or a small cross-section here doesn't show that the real capture is slow."}, "known_error": "A random sample, of 69 levels of 25 defects, was repeated in HSE06 in a cell about twice as large, at one k-point. In gaps over 2 eV the levels moved by 0.3% of the gap on average, the relaxation energies by 1.5% of their mean and the barriers by 5% of theirs. In narrower gaps those were 1.3%, 7% and 27%, the last mostly in a few cases. Cross-sections typically moved under twofold, but at worst by over 10⁵ (in Ge). By the later, fuller set of those repeats, about one in nine distances between the minima, and one in seven Huang–Rhys factors, moved by 10% or more. Searching 26 crossings in all coordinates changed their barriers by about 20% of their mean, and lowered 5 by over 0.1 eV. In a small cell, VASP's HSE06 repeated 172 sums of the two relaxation energies to 0.3% of their mean in the wider gaps, and to 0.5% in the narrower. In one more it ended in another electronic state, and was 55% higher. A barrier that rests on an extended curve is rough. Searching 61 defects again, with three times the random moves, found a lower state at 7 of their 183 stable charges (4%).", "definitions": "Q is the mass-weighted distance along the straight line from the higher charge's minimum (x = 0) to the lower's (x = 1). A charge's relaxation energy is its energy at the other's structure above its own minimum. Its phonon energy is from the cell's curvature along Q about that minimum, and its Huang–Rhys factor counts the phonons in its relaxation. A barrier on the curves is the least classical energy at which the two states meet, with the carrier at its band's edge. Tunnelling or a crossing off the line can make a real activation energy far lower, and a repulsive centre's field adds to it. Marcus's is (released − λ)²/4λ, for the mean relaxation energy λ, where the two are within twofold. A capture is inverted if it releases more than the final charge's relaxation energy. Light's energies are vertical ones, between the level and that band's edge. They're given where they lie in the gap and both charges keep the carrier on the defect, and don't show that it glows. A width is at half height, for a Gaussian. It takes one vibration along the line for all those in the cell, and so is narrower than they would give wherever soft and stiff ones both take part. A cross-section is for direct capture by many phonons alone, into one final structure, and is the coefficient over √(3kT/m), with the density-of-states mass. It leaves out capture through excited or hydrogen-like states, other vibrations, Auger capture and light, so a real one can be far larger. The carrier is taken to be in its band, though many oxides trap holes by themselves. A host's atom between the sites, with an empty site beside it, has sometimes just swung aside by about 1 Å, with its bonds whole. A small v is a vacancy.", "notes_with_values_in_HSE06_unless_they_name_another_method": ["In this host HSE06 traps a hole with no defect, about 0.11 eV from its band's edge. So a defect binds one only by as much as its level is deeper than that.", "Some of these results are doubtful; see the notes after them."], "band_gap_eV": {"HSE06": 5.72, "DD-r²SCAN": 6.58, "HISS": 6.58, "r²SCAN": 4.59}, "level_above_valence_band_eV": {"HSE06": 3.49, "DD-r²SCAN": 3.86, "HISS": 4.1, "r²SCAN": 2.61}, "distance_between_the_minima_u½Å": {"HSE06": 4.76, "DD-r²SCAN": 4.85, "HISS": 4.84, "r²SCAN": 4.74}, "longest_move_of_an_atom_Å": {"HSE06": 0.48, "DD-r²SCAN": 0.48, "HISS": 0.48, "r²SCAN": 0.48}, "part_of_each_relaxation_energy_from_ions_beyond_the_cell_eV": 0.28, "states": [{"charge": 2, "net_spin_μB": 0, "structure_in_HSE06": "One S lies between the sites, with 2 O at 1.64 to 1.67 Å and 4 Hf at 2.48 to 3.15 Å.", "relaxation_energy_eV": {"HSE06": 2.3, "DD-r²SCAN": 2.39, "HISS": 2.6, "r²SCAN": 2.01}, "phonon_energy_meV": {"HSE06": 43, "DD-r²SCAN": 44, "HISS": 47, "r²SCAN": 38}, "Huang_Rhys_factor": {"HSE06": 51.0, "DD-r²SCAN": 51.0, "HISS": 53.0, "r²SCAN": 48.0}}, {"charge": 1, "net_spin_μB": 1, "structure_in_HSE06": "One S lies between the sites, with 2 O at 1.67 to 2.18 Å and 4 Hf at 2.41 to 3.04 Å.", "relaxation_is_a_rough_one_from_an_extended_curve_in": "HSE06, DD-r²SCAN, HISS and r²SCAN", "relaxation_energy_eV": {"HSE06": 2.7, "DD-r²SCAN": 2.84, "HISS": 2.98, "r²SCAN": 2.54}, "phonon_energy_meV": {"HSE06": 28, "DD-r²SCAN": 28, "HISS": 29, "r²SCAN": 27}, "Huang_Rhys_factor": {"HSE06": 89.0, "DD-r²SCAN": 95.0, "HISS": 98.0, "r²SCAN": 86.0}}], "electron_capture": {"reaction": "S_O–O_i(+2) + e⁻ → S_O–O_i(+1)", "centre": "attractive", "energy_released_eV": {"HSE06": 2.23, "DD-r²SCAN": 2.72, "HISS": 2.48, "r²SCAN": 1.98}, "barrier_rests_on_an_extended_curve_in": "HSE06, DD-r²SCAN, HISS and r²SCAN", "barrier_on_the_curves_eV": {"HSE06": 0.03, "DD-r²SCAN": 0.0, "HISS": 0.03, "r²SCAN": 0.04}, "Marcus's_barrier_eV": {"HSE06": 0.01, "DD-r²SCAN": 0.0, "HISS": 0.01, "r²SCAN": 0.01}, "absorbed_light_that_frees_the_carrier_eV": {"HSE06": 4.53, "DD-r²SCAN": 5.1, "HISS": 5.08, "r²SCAN": 3.99}, "doubts_on_the_cross_section": "A value over 2.7e-14 cm² passes what s-wave scattering allows at 300 K, so it only shows that the capture is very fast.", "direct_multiphonon_cross_section_at_300_K_cm²": {"HSE06": 1.8e-14, "DD-r²SCAN": 4.9e-14, "HISS": 1.8e-14, "r²SCAN": 1.2e-14}, "its_range_among_the_hybrids_in_decades": 0.4, "in_HSE06": {"coupling_eV_per_u½Å": 0.0074, "coupling_taken_at": "S_O–O_i(+1)", "Sommerfeld_factor_at_300_K": 21.0, "coefficient_at_300_K_cm³_per_s": 1.7e-07, "cross_section_cm²": {"150 K": 3.2e-14, "450 K": 1.3e-14}, "its_activation_energy_near_300_K_eV": -0.02}}, "hole_capture": {"reaction": "S_O–O_i(+1) + h⁺ → S_O–O_i(+2)", "centre": "repulsive", "energy_released_eV": {"HSE06": 3.49, "DD-r²SCAN": 3.86, "HISS": 4.1, "r²SCAN": 2.61}, "Marcus's_barrier_eV": {"HSE06": 0.1, "DD-r²SCAN": 0.15, "HISS": 0.15, "r²SCAN": 0.01}, "emitted_light_eV": {"HSE06": 1.19, "DD-r²SCAN": 1.48, "HISS": 1.49, "r²SCAN": 0.6}, "its_width_at_0_K_eV": {"HSE06": 0.53, "DD-r²SCAN": 0.54, "HISS": 0.56}, "doubts_on_the_cross_section": "In r²SCAN the curves cross close to the minimum at which the coupling was taken, where a coupling that is linear in the move vanishes, so the cross-section may be off tenfold or more, mostly by being too small.", "direct_multiphonon_cross_section_at_300_K_cm²": {"HSE06": 1.2e-22, "DD-r²SCAN": 2.5e-24, "HISS": 3.4e-24, "r²SCAN": 1.6e-20}, "its_range_among_the_hybrids_in_decades": 1.7, "in_HSE06": {"coupling_eV_per_u½Å": 0.0091, "coupling_taken_at": "S_O–O_i(+1)", "Sommerfeld_factor_at_300_K": 0.0014, "coefficient_at_300_K_cm³_per_s": 7.7e-16, "cross_section_cm²": {"150 K": 2e-24, "450 K": 1.6e-21}, "its_activation_energy_near_300_K_eV": 0.17}}, "agreement_between_methods": {"the_level_lies": {"in the gap's upper half": "HSE06, DD-r²SCAN, HISS and r²SCAN"}, "the_lower_barrier_on_the_curves_is": {"the electron's": "HSE06, DD-r²SCAN, HISS and r²SCAN"}, "the_electron's_capture_is": {"not inverted": "HSE06, DD-r²SCAN, HISS and r²SCAN"}, "the_hole's_capture_is": {"inverted": "HSE06, DD-r²SCAN, HISS and r²SCAN"}, "range_of_λ_among_the_hybrids_as_percent_of_its_mean": 11}, "atoms_in_HSE06": {"orbital_that_takes_the_carrier": "By Löwdin's projections at x = 0.4 and one k-point, which can make like atoms differ, it has 47% on S1 (mostly p), 20% on O2 (mostly p) and 11% on O3 (mostly p), and 1% on the half of the atoms that is furthest from the defect.", "bonds_and_near_distances_that_change_most_Å_from_+2_to_+1": ["O2–S1 1.671 → 2.336", "Hf5–O2 2.354 → 2.126", "S1–O3 2.22 → 2.34", "Hf3–O2 2.204 → 2.081", "Hf3–O7 2.064 → 2.175", "Hf4–S1 3.147 → 3.036", "Hf1–O6 2.153 → 2.254"], "columns": "atom | place at x = 0, in Å from the defect's middle | move to x = 1, in Å | moments at x = 0 and 1, in μB | Bader charges likewise", "nearest_atoms": ["S1 | 0.00 0.00 0.00 | -0.04 -0.04 -0.21 | 0.00 0.45 | 1.09 0.38", "O1 | 0.28 1.40 -0.81 | 0.02 0.07 -0.02 | 0.00 0.07 | -1.32 -1.29", "O2 | 0.01 0.64 1.54 | -0.13 0.26 0.39 | 0.00 0.17 | -1.31 -1.28", "O3 | -0.03 -1.14 -1.90 | 0.12 -0.25 -0.21 | 0.00 0.20 | -1.31 -1.27", "O4 | -0.56 -2.02 0.82 | 0.06 0.07 -0.08 | 0.00 0.01 | -1.31 -1.31", "Hf1 | -1.93 -0.46 1.49 | 0.14 0.09 0.04 | 0.00 0.01 | 2.71 2.73", "Hf2 | 1.82 -0.12 -1.69 | 0.00 -0.04 -0.04 | 0.00 0.01 | 2.71 2.69", "O5 | -2.46 1.10 0.08 | 0.01 0.03 0.01 | 0.00 0.00 | -1.39 -1.40", "Hf3 | 1.31 2.36 1.05 | -0.08 -0.11 0.03 | 0.00 0.01 | 2.76 2.77", "Hf4 | -1.28 -2.64 -1.14 | 0.01 -0.01 -0.02 | 0.00 0.00 | 2.78 2.77", "O6 | -2.87 -1.48 -0.16 | 0.04 0.02 0.00 | 0.00 0.00 | -1.40 -1.41", "Hf5 | 0.79 -0.05 3.65 | -0.02 0.07 -0.01 | 0.00 0.01 | 2.78 2.78", "O7 | 2.27 3.70 -0.19 | -0.01 -0.01 0.01 | 0.00 0.00 | -1.40 -1.41"]}, "curves_in_HSE06": {"columns": "x | Q in u½Å | the cell's energy in eV above its own minimum, of S_O–O_i(+2) | of S_O–O_i(+1). Brackets mark a point that the curve leaves out, as one charge's electrons are changing their state there or before it, and a dash one that wasn't obtained.", "points": ["-0.53 | -2.52 | 2.673 | (4.664)", "-0.42 | -2.02 | 1.459 | (3.453)", "-0.31 | -1.46 | 0.641 | (2.636)", "-0.20 | -0.97 | 0.248 | (2.243)", "0.00 | 0.00 | 0.000 | (1.989)", "0.20 | 0.95 | 0.149 | 1.561", "0.40 | 1.90 | 0.494 | 0.873", "0.60 | 2.85 | 0.945 | 0.373", "0.80 | 3.81 | 1.459 | 0.089", "1.00 | 4.76 | 2.020 | 0.000", "1.25 | 5.94 | 2.772 | 0.124", "1.55 | 7.37 | 3.777 | 0.583", "1.86 | 8.86 | 4.954 | 1.393", "2.19 | 10.43 | (6.379) | 2.601"]}, "host_crystal": {"primitive_cell_Å": ["5.1136 0.0000 -0.0068", "0.0000 5.1816 0.0000", "-0.8647 0.0000 5.2237"], "supercell_matrix": [[-1, 2, -1], [1, 2, 1], [2, -1, -1]], "nearest_image_Å": 12.4, "means_over_directions_in_r²SCAN": {"optical_permittivity": 4.55, "static_permittivity": 17.6, "mean_longitudinal_optical_phonon_meV": 83}, "masses_of_one_band_and_valley_in_HSE06": {"electron": {"density_of_states": 1.6, "harmonic_mean": 1.3}, "hole": {"density_of_states": 3.1, "harmonic_mean": 2.7}}}, "notes_on_the_results": {"notes_with_values_in_HSE06_unless_they_name_another_method": ["This S_O–O_i(+2) lies 0.03 eV above the lowest that was found at that charge. The level between the two charges' lowest states is at 3.52 eV from the valence band's edge.", "In S_O–O_i(+2), S has left its site.", "In S_O–O_i(+1), S has left its site.", "S_O–O_i(+1) is never the lowest charge if another defect of the same atoms counts at +2 and 0 (a negative U), by at least 0.59 eV: +2 and 0 are equal at 2.93 eV from the valence band's edge."]}, "run_times": ["HSE06 relaxation and search for lower electronic states in our DFT code, 3 runs (145 atoms): 31 to 36 s each on one H100.", "HSE06 in our DFT code: both charges' relaxations, the points of both curves, and the searches for lower electronic states (145 atoms): 271 s on one H100.", "HSE06 relaxation of the perfect supercell, and band edges in the primitive cell, in our DFT code (144 atoms): 19 s on one H200.", "HSE06 electron–phonon couplings with the band edges in our DFT code (145 atoms): 118 s on one H100.", "DD-r²SCAN in our DFT code: both charges' relaxations, the points of both curves, and the searches for lower electronic states (145 atoms): 348 s on one H100.", "DD-r²SCAN relaxation of the perfect supercell, and band edges in the primitive cell, in our DFT code (144 atoms): 17 s on one H200.", "HISS in our DFT code: both charges' relaxations, the points of both curves, and the searches for lower electronic states (145 atoms): 332 s on one H100.", "HISS relaxation of the perfect supercell, and band edges in the primitive cell, in our DFT code (144 atoms): 49 s on one H200.", "r²SCAN in our DFT code: both charges' relaxations, the points of both curves, and the searches for lower electronic states (145 atoms): 1,632 s on 32 vCPUs (AMD EPYC 9755).", "r²SCAN relaxation of the perfect supercell, and band edges in the primitive cell, in our DFT code (144 atoms): 20 s on 32 vCPUs (AMD EPYC)."]}